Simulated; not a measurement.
{"formula": "SrMgF4", "space_group": "P2_1", "property": "the band gap in LAK, TASK, mTASK or HLE17, semilocal stand-ins for a hybrid", "method": {"name": "a meta-GGA made for gaps, starting from the crystal as relaxed in r²SCAN", "program": "VASP 6.6.1", "settings": {"functional": "HLE17"}, "run_in": "HLE17", "in_general": "Each meta-GGA is self-consistent on the ground state's structure and magnetic order, without spin–orbit coupling. Against measured gaps, our mean signed errors for s–p semiconductors and for insulators over 4.5 eV were: TASK +0.1 and −0.5 eV, mTASK +0.4 and +0.5, LAK −0.2 and −2.4, HLE17 −0.3 and −1.7, and r²SCAN −0.6 and −2.5. All were low for oxides with empty d shells, and TASK averaged −0.7 in oxides and fluorides. VASP gives the levels, and our own scripts find the band edges. Any check in GPAW calls Libxc through a wrapper of our own for LAK and HLE17, and makes some of its PAW files afresh.", "caveats": ["HLE17's authors scaled its exchange and correlation empirically, partly to match semiconductors' measured band gaps, and this crystal may have been among those used."]}, "values": {"band_gap_in_HLE17_in_eV": 8.92, "excess_of_the_least_direct_gap_over_the_band_gap_in_HLE17_in_eV": 0}, "structure": {"cell": {"a": 7.473, "b": 16.888, "c": 7.801, "beta": 105}, "sites": [["Sr", "2a", 0.1576, 0, 0.1632], ["Sr", "2a", 0.1521, 0.67, 0.6604], ["Sr", "2a", 0.1681, 0.3349, 0.6652], ["Sr", "2a", 0.1821, 0.6799, 0.1679], ["Sr", "2a", 0.2151, 0.0187, 0.683], ["Sr", "2a", 0.2318, 0.3542, 0.1828], ["Mg", "2a", 0.3263, 0.8596, 0.4563], ["Mg", "2a", 0.3262, 0.8571, 0.9559], ["Mg", "2a", 0.3319, 0.1936, 0.9598], ["Mg", "2a", 0.3387, 0.1927, 0.4557], ["Mg", "2a", 0.3383, 0.5245, 0.4621], ["Mg", "2a", 0.3428, 0.5251, 0.9584], ["F", "2a", 0.0892, 0.9198, 0.8712], ["F", "2a", 0.0958, 0.5839, 0.3864], ["F", "2a", 0.0984, 0.9248, 0.4287], ["F", "2a", 0.1006, 0.2591, 0.9276], ["F", "2a", 0.113, 0.2598, 0.3744], ["F", "2a", 0.1118, 0.5888, 0.9134], ["F", "2a", 0.16, 0.7656, 0.4276], ["F", "2a", 0.171, 0.1002, 0.4007], ["F", "2a", 0.172, 0.4334, 0.9029], ["F", "2a", 0.177, 0.0989, 0.9388], ["F", "2a", 0.2124, 0.4256, 0.446], ["F", "2a", 0.2091, 0.756, 0.9098], ["F", "2a", 0.275, 0.1906, 0.6921], ["F", "2a", 0.2763, 0.859, 0.1942], ["F", "2a", 0.3372, 0.5467, 0.7099], ["F", "2a", 0.3495, 0.507, 0.2118], ["F", "2a", 0.3821, 0.8705, 0.7192], ["F", "2a", 0.3841, 0.2072, 0.2193], ["F", "2a", 0.4206, 0.9723, 0.4557], ["F", "2a", 0.4237, 0.9681, 0.0051], ["F", "2a", 0.4312, 0.3054, 0.9497], ["F", "2a", 0.4344, 0.634, 0.4464], ["F", "2a", 0.4515, 0.2982, 0.5249], ["F", "2a", 0.4521, 0.63, 0.0381]], "relaxed_in": "r²SCAN", "starting_structure": "a measured one from the Crystallography Open Database"}, "notes_on_the_results": {"notes": ["Band gap in HLE17, by VASP, on the structure that r²SCAN gave: 8.92 eV, direct, at Γ.", "Band gap in r²SCAN itself, by our DFT code in the ground state: 7.72 eV, direct, at Γ."]}, "run_times": {"this_calculation": ["VASP, HLE17 ground state and band-edge search (72 atoms, 12 k-points): 2.3 h on 16 vCPUs (AMD EPYC)."]}}